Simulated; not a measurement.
{"formula": "La2BiO5", "space_group": "P2_1/c", "property": "Seebeck coefficient against doping and temperature", "of": {"carriers": "holes"}, "method": {"name": "Boltzmann equation at a constant relaxation time, on r²SCAN's bands with spin–orbit coupling", "program": "The DFT code and BoltzTraP2 26.3.1", "known_error": "In our tests on six undoped semimetals at 300 K, it had the wrong sign in four, and missed the measured coefficients by 9 to 177 μV/K. In later tests with the DFT code on ScAs and WSi₂, whose bands overlap by over 1 eV, it had the right signs, and missed their small coefficients by up to 7 μV/K. In our tests on 18 doped crystals with gaps under 1 eV in r²SCAN, it missed 76 measured coefficients by 24 μV/K in the median, and nine in ten by under 100. Our checks add no k-points between the lines that a note describes, so a value can occasionally be off by several times what they show, above all where many bands cross near an edge, as in a supercell."}, "notes": ["Each mass is that of one parabolic band with as many holes and the same conductivity or Seebeck coefficient. Those are of the holes alone, and count the undoped crystal's own among them.", "While one sign of carrier conducts, the coefficient depends on how the relaxation time changes with energy, and not on its length. The second set of values has scattering in proportion to the density of states, which in doped crystals missed measurements by more, nearly always falling short, and sometimes had the wrong sign.", "Doping only moves the Fermi level in the static crystal's bands, which is crude at 10²¹ per cm³. Phonon drag and polarons are left out, and whether the crystal can be so doped or so heated isn't calculated."], "caution": "Some of these results are doubtful; see the notes after them.", "values": {"net_doping_per_cm3": [1e+18, 1e+19, 1e+20, 1e+21], "seebeck_coefficient_microvolt_per_K": {"300 K": [-6, 19, 114, 38], "600 K": [-4, 0, 38, 64], "900 K": [-2, 0, 14, 65]}, "seebeck_coefficient_with_scattering_by_density_of_states_microvolt_per_K": {"300 K": [15, 24, 51, 2], "600 K": [14, 15, 26, 24], "900 K": [12, 12, 18, 38]}, "seebeck_coefficient_by_axis_microvolt_per_K": {"best conducting": {"300 K": [-22, 3, 106, 31], "600 K": [-25, -21, 16, 53], "900 K": [-24, -22, -9, 50]}, "second": {"300 K": [60, 84, 145, 56], "600 K": [70, 75, 109, 91], "900 K": [67, 69, 83, 99]}, "third": {"300 K": [74, 89, 128, 32], "600 K": [100, 102, 114, 46], "900 K": [87, 88, 90, 48]}}, "conductivity_over_relaxation_time_1e18_per_ohm_m_s": {"300 K": [2.8, 2.8, 4.8, 21], "600 K": [7.5, 7.5, 7.8, 18], "900 K": [12, 12, 12, 17]}, "conductivity_over_relaxation_time_by_axis_1e18_per_ohm_m_s": {"best conducting": {"300 K": [6.8, 6.8, 11, 42], "600 K": [18, 18, 18, 37], "900 K": [27, 27, 26, 35]}, "second": {"300 K": [1.3, 1.4, 2.9, 18], "600 K": [4.2, 4.3, 4.9, 16], "900 K": [7.4, 7.4, 7.8, 16]}, "third": {"300 K": [0.25, 0.26, 0.51, 2.6], "600 K": [0.59, 0.6, 0.71, 2.0], "900 K": [0.84, 0.84, 0.91, 1.6]}}, "undoped_seebeck_coefficient_microvolt_per_K": {"300 K": -9, "600 K": -5, "900 K": -2}, "undoped_seebeck_coefficient_with_scattering_by_density_of_states_microvolt_per_K": {"300 K": 14, "600 K": 14, "900 K": 12}, "undoped_seebeck_coefficient_by_axis_microvolt_per_K": {"best conducting": {"300 K": -24, "600 K": -26, "900 K": -24}, "second": {"300 K": 57, "600 K": 70, "900 K": 67}, "third": {"300 K": 73, "600 K": 100, "900 K": 87}}, "undoped_conductivity_over_relaxation_time_1e18_per_ohm_m_s": {"300 K": 2.8, "600 K": 7.5, "900 K": 12}, "undoped_conductivity_over_relaxation_time_by_axis_1e18_per_ohm_m_s": {"best conducting": {"300 K": 6.8, "600 K": 18, "900 K": 27}, "second": {"300 K": 1.3, "600 K": 4.2, "900 K": 7.4}, "third": {"300 K": 0.25, "600 K": 0.59, "900 K": 0.84}}, "undoped_carriers_of_each_sign_per_cm3": {"300 K": 2.9e+19, "600 K": 1.3e+20, "900 K": 2.9e+20}, "fermi_level_below_the_valence_band_top_eV": {"300 K": [0.0, 0.0, 0.04, 0.18], "600 K": [0.0, 0.01, 0.03, 0.17], "900 K": [0.01, 0.01, 0.02, 0.15]}, "conductivity_mass_in_electron_masses": {"300 K": [0.57, 0.57, 0.65, 1.4], "600 K": [0.95, 0.95, 0.99, 1.6], "900 K": [1.4, 1.4, 1.4, 1.8]}, "seebeck_mass_in_electron_masses": {"300 K": [1.3, 1.3, 1.3, 1.3], "600 K": [1.3, 1.3, 1.3, 1.2], "900 K": [1.3, 1.3, 1.3, 1.1]}, "highest_power_factor_over_relaxation_time_1e10_W_per_m_K2_s": {"300 K": 7.5, "600 K": 9.2, "900 K": 7.3}, "doping_at_that_power_factor_per_cm3": {"300 K": 2e+20, "600 K": 6e+20, "900 K": 1e+21}, "seebeck_coefficient_at_that_power_factor_microvolt_per_K": {"300 K": 100, "600 K": 81, "900 K": 65}, "gap_of_these_bands_eV": 0.01}, "structure": {"cell": {"a": 9.864, "b": 7.71, "c": 7.077, "beta": 106.83}, "sites": [["La", "4e", 0.0169, 0.1279, 0.24], ["La", "4e", 0.3573, 0.1294, 0.051], ["Bi", "4e", 0.3197, 0.6078, 0.0621], ["O", "4e", 0.0993, 0.626, 0.984], ["O", "4e", 0.1082, 0.1159, 0.9406], ["O", "4e", 0.2825, 0.1, 0.3512], ["O", "4e", 0.3287, 0.6787, 0.3731], ["O", "4e", 0.4472, 0.1052, 0.7547]], "relaxed_in": "r²SCAN", "starting_structure": "a calculated one from the Alexandria database"}, "ground_state": {"method": "r²SCAN", "program": "dft", "energy_above_hull_meV_per_atom": 82, "magnetic_order": "none"}, "notes_on_the_results": {"notes": ["The undoped crystal's own electrons and holes change the coefficient by 10 μV/K or more up to 10²⁰ per cm³ at 300 K, up to 10²⁰ at 600 K and up to 10²¹ at 900 K, and the second set's often at heavier doping and lower temperature too. Those values, of which some even have their sign reversed, hang on the gap, and on giving electrons and holes the same relaxation time. r²SCAN usually makes a gap too narrow. HSE06 gives these bands a gap of 0.11 eV.", "The bands have a gap of 0.01 eV, against a gap or overlap of under 0.05 eV without spin–orbit coupling. A narrow gap or an overlap can change much with the method, and these results with it. r²SCAN puts empty f bands too low and filled ones too high, so these results would be unreliable if the narrow f bands of La lay near a band edge, which this calculation doesn't tell.", "Within 0.3 eV of their top, the valence bands have maxima at a point near k = (0.19, 0, −0.3) (2 valleys). Here k is in the reciprocal axes of the conventional cell. Valleys with a barrier of under 15 meV between them count as one. Where two bands cross, the interpolation can make the crossing look like a valley.", "The sums count the calculated bands' states within 1.2 eV of the band edges, with BoltzTraP2's limit on the Fermi function's argument (fd._FD_XMAX) set to 60. For the second set, our script finds the mean squared velocity at each energy in bins of 0.005 meV, on up to eight randomly shifted k-meshes.", "BoltzTraP2 interpolated the bands from 706 k-points that symmetry leaves distinct, and misses further points near the edges by about 1 meV. The crystal's lattice planes lie up to 9.4 Å apart, so each k-point near a band edge was put on a line of 12 across the zone, at right angles to those planes. As a check, the sums were repeated with lines of half as many, and with a Fourier series that is smoother from one line to the next, and on a coarser mesh of the interpolated bands, each time with other random shifts. That changes the given tables of Seebeck coefficients and conductivities by 5% or less, with a coefficient's size taken as at least 86 μV/K and at most 500.", "If the real crystal has a gap, even HSE06 may leave it too narrow or closed, since the structure was relaxed without one, which can move the bonds that set it.", "The undoped values hang on the gap, and the coefficient above all on the assumption that electrons and holes have the same relaxation time. At 300, 600 and 900 K the two sets disagree even in its sign, so the bands alone don't settle it.", "The values without an axis are for grains of all orientations side by side. In so low a symmetry the axes are the conductivity's principal ones, which are found anew at each doping and temperature. It can conduct under 5% as well along the third as it does at best, so the coefficient there is of little use, and a few carriers of the other sign can set it.", "The highest power factor is sought among the dopings of 10¹⁷ to 10²¹ per cm³ that give the coefficient the carriers' own sign, and leave the Fermi level within 0.5 eV of the gap. At 900 K it is still rising at one of those limits. At 600 and 900 K its coefficient is under 100 μV/K in size, so the carriers' own conduction of heat would leave a poor thermoelectric.", "The remaining notes are on the crystal's structure and ground state.", "The ground state's bands, in r²SCAN, touch or overlap only slightly, and that functional can close a real gap."]}, "run_times": {"this_property": ["r²SCAN+SOC single point with band energies, 5 runs (32 atoms, 120 k-points): from 5.1 min (bands at 26 k-points) to 8.2 min (bands at 132 k-points) on 16 vCPUs (Intel Xeon), summing to 31 min.", "r²SCAN+SOC single point with band energies, 2 runs (32 atoms, 120 k-points): 9.6 min (bands at 113 k-points) and 17 min (bands at 114 k-points) on 16 vCPUs (Intel Xeon).", "BoltzTraP2, band interpolation and Boltzmann transport, 4 runs (32 atoms, 4 bands): from 10 s to 22 s (both of those: 706 irreducible k-points) on 4 vCPUs (AMD EPYC), summing to 64 s.", "BoltzTraP2, band interpolation and search for valleys (32 atoms, 4 bands, 485 irreducible k-points): 5 s on 4 vCPUs (AMD EPYC).", "Together these used 16 vCPU-hours."]}}